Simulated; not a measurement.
{"formula": "Ta12MoO33", "space_group": "C2", "property": "piezoelectric response", "method": {"name": "r²SCAN, from the Berry phases and stresses of strained cells, the Born charges and the vibrations at Γ, at 0 K", "program": "dft", "known_error": "In our tests of r²SCAN on three crystals like wurtzite, d₃₃ was 2 to 20% from the measured one, and a soft crystal's coefficients, or those whose electrons' and atoms' parts largely cancel, can be much further off."}, "notes": ["The coefficients are the independent ones of one domain, in Voigt's notation, with x along a and y in the plane of a and b. e is for a held strain, and d for a free crystal. Both change sign in the inverted crystal.", "The values leave out spin–orbit coupling.", "The remaining notes are on the crystal's structure and ground state.", "The gap in r²SCAN is typically 20 to 30% too narrow, by our tests."], "caution": "Some of these results are doubtful; see the notes after them.", "values": {"largest_longitudinal_e_C_per_m2": 0.04, "largest_longitudinal_d_pC_per_N": 0.3, "largest_shear_d_pC_per_N": 0.7, "size_of_hydrostatic_d_pC_per_N": 0.0, "largest_longitudinal_g_mV_m_per_N": 1.3, "largest_thickness_coupling_k2_percent": 0.0, "largest_shear_thickness_coupling_k2_percent": 0.0, "largest_clamped_film_e31f_C_per_m2": 0.06, "largest_harvesting_figure_GPa": 0.01, "e_C_per_m2": {"e14": -0.03, "e16": -0.01, "e21": -0.04, "e22": 0.0, "e23": 0.06, "e25": 0.01, "e34": 0.02, "e36": -0.03}, "d_pC_per_N": {"d14": -0.5, "d16": -0.2, "d21": -0.2, "d22": 0.0, "d23": 0.2, "d25": -0.1, "d34": 0.3, "d36": -0.6}, "elastic_constants_GPa": {"C11": 334, "C12": 129, "C13": 89.4, "C22": 374, "C23": 114, "C33": 345, "C44": 56.1, "C55": 98.2, "C66": 52.2, "C15": -54.4, "C25": -3.5, "C35": 60.3, "C46": 2.3}}, "structure": {"cell": {"a": 22.381, "b": 3.821, "c": 17.799, "beta": 123.43}, "sites": [["Ta", "4c", 0.035, 0.0015, 0.2862], ["Ta", "4c", 0.0831, 0, 0.6192], ["Ta", "4c", 0.1305, 0.504, 0.2322], ["Ta", "4c", 0.1337, 0.9953, 0.955], ["Ta", "4c", 0.2016, 0.0007, 0.5263], ["Ta", "4c", 0.2474, 0.4982, 0.1372], ["Mo", "2a", 0, 0.2481, 0], ["O", "2b", 0, -0.0002, 0.5], ["O", "4c", 0.0241, 0.0008, 0.6738], ["O", "4c", 0.0337, 0.5005, 0.0982], ["O", "4c", 0.049, -0.0001, 0.8442], ["O", "4c", 0.0504, 0.5015, 0.2696], ["O", "4c", 0.0719, 0.999, 0.0135], ["O", "4c", 0.0898, 0.5, 0.6311], ["O", "4c", 0.1058, 0.002, 0.2307], ["O", "4c", 0.1225, 0.0011, 0.4029], ["O", "4c", 0.1472, 0.0004, 0.5739], ["O", "4c", 0.1492, 0.4976, 0.9905], ["O", "4c", 0.1751, -0.0009, 0.7498], ["O", "4c", 0.1786, 0.4992, 0.1748], ["O", "4c", 0.1969, -0.0015, 0.9183], ["O", "4c", 0.2074, 0.501, 0.3491], ["O", "4c", 0.2218, 0.5008, 0.5189], ["O", "4c", 0.2233, -0.0019, 0.1013]], "relaxed_in": "r²SCAN", "starting_structure": "a calculated one from the Materials Project"}, "ground_state": {"method": "r²SCAN", "program": "dft", "energy_above_hull_meV_per_atom": 0, "magnetic_order": "none"}, "notes_on_the_results": {"notes": ["The longitudinal e is largest in size along (x, y, z) = (−0.22, 0.57, 0.79), at +0.04 C/m². Of that, −0.07 comes from the electrons with the atoms held, and +0.11 from the atoms' shifts, to which the vibration at 849 cm⁻¹ (90% O, by kinetic energy) gives +0.06.", "A plate's most nearly longitudinal thickness vibration has a coupling k² of under 0.1%, however the plate is cut. A shear thickness vibration's k² is under 0.1% in any cut.", "In a film that its substrate holds in the plane, the transverse coefficient e₃₁,f, which is the charge on its faces for a stretch in the plane, is up to 0.06 C/m² in size, with the film's normal along (x, y, z) = (0.55, 0.83, 0.03). With that normal, e₃₁,f is +0.06 C/m² for a stretch along (x, y, z) = (0.16, −0.15, 0.98), against −0.01 for one across that. Of the +0.06, −0.04 comes from the electrons with the atoms held, and +0.10 from the atoms' shifts, to which the vibration at 216 cm⁻¹ (54% O and 46% Ta, by kinetic energy) gives +0.15. The harvesting figure e₃₁,f²/ε is under 0.1 GPa.", "In size, the largest longitudinal d is 0.3 pC/N, along (x, y, z) = (−0.36, 0.57, 0.74). The largest voltage coefficient g of a plate with electrodes on its faces, which is d over the free crystal's permittivity, both along its normal, is 1.3 mV m/N, along (x, y, z) = (−0.39, 0.52, 0.77). The largest shear coefficient of any cut is 0.7 pC/N in size, with the field along c, which is (x, y, z) = (−0.55, 0.00, 0.83), and the shear in a plane that contains the field. The hydrostatic coefficient, which is the polarisation that an equal pressure on all sides gives, is 0.0 pC/N in size. For a field along the polar axis, in whichever sense gives the larger result, the least of the three principal strain coefficients is −0.2 pC/N. That is no further from zero than its error of 0.8 pC/N, so its sign isn't settled.", "No total e here reaches 0.1 C/m², and two programs' values can differ by 0.02 C/m², so e and the figures that follow from it are rough."]}, "run_times": {"this_property": ["r²SCAN DFPT Γ-point phonons, permittivity and Born charges with their ground state (46 atoms, 24 k-points, further k-points of its own for the field's response): 5.3 min on 16 vCPUs (AMD EPYC).", "r²SCAN single point with Berry-phase polarisation, 9 runs (46 atoms, 7×7×7 k-mesh): 2.2 to 4.9 min each on 16 vCPUs (AMD EPYC), summing to 29 min.", "Together these used 9.2 vCPU-hours."]}}